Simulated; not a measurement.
{"formula": "C10H17NO3", "space_group": "P2_1", "property": "Bader charges", "method": {"name": "r²SCAN+rVV10, with Bader's analysis of the density", "program": "our DFT code", "known_error": "In our tests on over 100 crystals, our DFT code's and VASP's mean charges of an element differed by 0.01 e in the median, and by about 0.3 e at most, in perchlorates, where our DFT code's match a calculation with all the electrons."}, "notes": ["Sites are numbered by element in the order of the structure's list, and are given only where an element's atoms differ by 0.05 e or more.", "A Bader charge is not an oxidation state: in a salt it's usually smaller, and in an alloy it also counts how the atoms share the space.", "Our own script averages the atoms' charges, and gives any maximum of the density on a bond between two like atoms of a non-metal or metalloid to those atoms.", "The remaining notes are on the crystal's structure and ground state.", "In a crystal of molecules, the gap in r²SCAN+rVV10 was typically 35 to 45% narrower than by G₀W₀ in our tests."], "structure": {"cell": {"a": 5.653, "b": 7.84, "c": 11.24, "beta": 100.7}, "sites": [["C", "2a", 0.0257, 0, 0.3869], ["C", "2a", 0.1049, 0.3208, 0.0233], ["C", "2a", 0.1804, 0.4899, 0.2153], ["C", "2a", 0.1987, 0.5421, 0.5613], ["C", "2a", 0.2657, 0.3646, 0.5224], ["C", "2a", 0.2699, 0.2919, 0.6485], ["C", "2a", 0.2947, 0.3846, 0.1276], ["C", "2a", 0.4365, 0.7286, 0.7135], ["C", "2a", 0.4547, 0.4071, 0.7274], ["C", "2a", 0.4904, 0.4819, 0.0799], ["H", "2a", 0.0291, 0.7444, 0.9421], ["H", "2a", 0.0137, 0.4282, 0.9724], ["H", "2a", 0.0602, 0.0927, 0.3194], ["H", "2a", 0.0382, 0.4185, 0.2469], ["H", "2a", 0.0996, 0.6043, 0.1695], ["H", "2a", 0.1247, 0.3105, 0.4538], ["H", "2a", 0.1857, 0.9862, 0.4579], ["H", "2a", 0.1807, 0.6445, 0.495], ["H", "2a", 0.1871, 0.2425, 0.9618], ["H", "2a", 0.3131, 0.5302, 0.293], ["H", "2a", 0.2965, 0.1554, 0.6624], ["H", "2a", 0.3594, 0.8683, 0.2727], ["H", "2a", 0.3754, 0.0327, 0.8467], ["H", "2a", 0.4087, 0.5872, 0.023], ["H", "2a", 0.4244, 0.4128, 0.8204], ["H", "2a", 0.439, 0.3615, 0.4933], ["H", "2a", 0.4195, 0.8993, 0.9759], ["O", "2a", 0.0343, 0.3365, 0.6718], ["O", "2a", 0.333, 0.8573, 0.6685], ["O", "2a", 0.3925, 0.2239, 0.1855], ["N", "2a", 0.3954, 0.5717, 0.6646]], "relaxed_in": "r²SCAN+rVV10", "starting_structure": "a measured one from the Crystallography Open Database"}, "values": {"mean_charges_e": {"C": 0.41, "H": 0.04, "O": -1.16, "N": -1.24}, "charges_of_unlike_sites_e": {"C1": 0.43, "C2": -0.01, "C3": -0.03, "C4": 0.34, "C5": -0.02, "C6": 0.46, "C7": 0.45, "C8": 2.14, "C9": 0.31, "C10": -0.02, "H1": 0.01, "H2": 0.02, "H3": 0.03, "H4": 0.04, "H5": 0.03, "H6": 0.04, "H7": 0.05, "H8": 0.09, "H9": 0.02, "H10": 0.04, "H11": 0.09, "H12": 0.06, "H13": 0.04, "H14": 0.01, "H15": 0.04, "H16": 0.05, "H17": 0.01, "O1": -1.07, "O2": -1.27, "O3": -1.15}, "mean_basin_volumes_Å3": {"C": 7.6, "H": 6.5, "O": 14.9, "N": 10.9}}, "ground_state": {"method": "r²SCAN+rVV10", "program": "our DFT code", "energy_above_hull_meV_per_atom": 148, "magnetic_order": "none"}, "notes_on_the_results": {"notes": ["The remaining notes are on the crystal's structure and ground state.", "Its volume ends 6% smaller than in the measured structure from which it began. The calculation leaves out thermal and zero-point expansion."]}, "run_times": {"this_property": ["Our DFT code, r²SCAN+rVV10 single point with Bader charges (62 atoms, 90 k-points): 47 s on 16 vCPUs (AMD EPYC)."]}}